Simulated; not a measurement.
{"formula": "C17H17BrClNO3", "space_group": "P-1", "property": "Bader charges", "method": {"name": "r²SCAN+rVV10, with Bader's analysis of the density", "program": "our DFT code", "known_error": "In our tests on over 100 crystals, our DFT code's and VASP's mean charges of an element differed by 0.01 e in the median, and by about 0.3 e at most, in perchlorates, where our DFT code's match a calculation with all the electrons."}, "notes": ["Sites are numbered by element in the order of the structure's list, and are given only where an element's atoms differ by 0.05 e or more.", "A Bader charge is not an oxidation state: in a salt it's usually smaller, and in an alloy it also counts how the atoms share the space.", "Our own script averages the atoms' charges, and gives any maximum of the density on a bond between two like atoms of a non-metal or metalloid to those atoms.", "The remaining notes are on the crystal's structure and ground state.", "In a crystal of molecules, the gap in r²SCAN+rVV10 was typically 35 to 45% narrower than by G₀W₀ in our tests."], "structure": {"cell": {"a": 8.66, "b": 9.673, "c": 10.779, "alpha": 83.92, "beta": 76.06, "gamma": 65.79}, "sites": [["C", "2i", -0.0174, 0.3246, 0.4838], ["C", "2i", 0.0393, 0.7329, 1.0006], ["C", "2i", 0.0455, 0.7961, 0.4248], ["C", "2i", 0.1116, 0.5937, 0.0593], ["C", "2i", 0.1261, 0.7637, 0.8818], ["C", "2i", 0.2713, 0.4859, 1.0016], ["C", "2i", 0.2847, 0.6547, 0.8198], ["C", "2i", 0.3272, 0.7572, 0.4429], ["C", "2i", 0.3188, 0.1213, 0.1975], ["C", "2i", 0.3571, 0.5168, 0.8832], ["C", "2i", 0.3554, 0.8255, 0.65], ["C", "2i", 0.3567, 0.0491, 0.7493], ["C", "2i", 0.3972, 0.1878, 0.2562], ["C", "2i", 0.4049, 0.9686, 0.1663], ["C", "2i", 0.4315, 0.812, 0.5049], ["C", "2i", 0.4328, 0.118, 0.8083], ["C", "2i", 0.4402, 0.8966, 0.7162], ["H", "2i", 0.0732, 0.1022, 0.5698], ["H", "2i", 0.0843, 0.182, 0.9538], ["H", "2i", 0.0138, 0.2874, 0.3854], ["H", "2i", 0.092, 0.3438, 0.4996], ["H", "2i", 0.0669, 0.8734, 0.8381], ["H", "2i", 0.132, 0.5692, 0.5027], ["H", "2i", 0.0995, 0.7569, 0.3264], ["H", "2i", 0.1929, 0.1878, 0.1756], ["H", "2i", 0.2186, 0.9011, 0.6612], ["H", "2i", 0.2304, 0.1172, 0.7283], ["H", "2i", 0.3301, 0.3787, 0.0488], ["H", "2i", 0.3301, 0.3069, 0.2808], ["H", "2i", 0.3662, 0.2368, 0.8335], ["H", "2i", 0.3892, 0.3691, 0.5749], ["H", "2i", 0.4851, 0.5922, 0.6658], ["H", "2i", 0.4202, 0.9245, 0.4659], ["H", "2i", 0.4826, 0.4334, 0.8387], ["O", "2i", 0.162, 0.8501, 0.4627], ["O", "2i", 0.3929, 0.6394, 0.3837], ["O", "2i", 0.394, 0.2917, 0.5214], ["N", "2i", 0.3679, 0.6765, 0.6972], ["Br", "2i", 0.2974, 0.8777, 0.0855], ["Cl", "2i", 0.0027, 0.5536, 0.208]], "relaxed_in": "r²SCAN+rVV10", "starting_structure": "a measured one from the Crystallography Open Database"}, "values": {"mean_charges_e": {"C": 0.19, "H": 0.11, "O": -1.19, "N": -1.24, "Br": -0.08, "Cl": -0.28}, "charges_of_unlike_sites_e": {"C1": -0.02, "C2": 0.0, "C3": 0.41, "C4": 0.03, "C5": -0.04, "C6": 0.0, "C7": 0.43, "C8": 1.67, "C9": 0.0, "C10": -0.02, "C11": 0.43, "C12": -0.04, "C13": -0.03, "C14": -0.13, "C15": 0.56, "C16": 0.0, "C17": -0.02, "H1": 0.04, "H2": 0.07, "H3": 0.02, "H4": 0.06, "H5": 0.05, "H6": 0.03, "H7": 0.07, "H8": 0.08, "H9": 0.03, "H10": 0.05, "H11": 0.07, "H12": 0.07, "H13": 0.09, "H14": 0.6, "H15": 0.45, "H16": 0.06, "H17": 0.08, "O1": -1.16, "O2": -1.24, "O3": -1.16}, "mean_basin_volumes_Å3": {"C": 9.6, "H": 6.1, "O": 15.9, "N": 13.4, "Br": 35.0, "Cl": 30.6}}, "ground_state": {"method": "r²SCAN+rVV10", "program": "our DFT code", "energy_above_hull_meV_per_atom": 232, "magnetic_order": "none"}, "notes_on_the_results": {"notes": ["The remaining notes are on the crystal's structure and ground state.", "Its volume ends 7% smaller than in the measured structure from which it began. The calculation leaves out thermal and zero-point expansion."]}, "run_times": {"this_property": ["Our DFT code, r²SCAN+rVV10 single point with Bader charges (80 atoms, 60 k-points): 31 s on 16 vCPUs (AMD EPYC)."]}}